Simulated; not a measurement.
{"material": "amorphous As₃₄Ge₂₉Te₃₇", "family": "selector and phase-change alloys", "design": {"base": "Ge", "second": "Te", "second_percent": 37, "third": "As", "third_percent": 34, "fourth": null, "fourth_percent": 0}, "nominal_atomic_percent": {"As": 34.0, "Ge": 29.0, "Te": 37.0}, "method": "One cell of this glass, which learned potentials quenched from the melt and DFT then relaxed. One cell's values scatter about the glass's. The melts were cooled under a load, which was chosen to bring six trial glasses near their measured densities. So fast a quench leaves more disorder than a real glass has, and the composition may really crystallise or unmix. VASP then calculated the cells in r²SCAN+rVV10 at one k-point, without spin. A cell counts as relaxed if no force is over 0.15 eV/Å. A learned potential proposes how the ions follow a strain or a field, and directions in which it slides are pinned. That can leave one cell's modulus a fifth too high. The moduli are Voigt's averages, an upper bound. Neighbours are counted within 0.4 Å of the sum of their covalent radii but not across four-membered rings, and their means are over the atoms. The mean bond length averages each kind of bond's median. The formation energy is from the elements' crystals and molecules, whose runs had their own cutoff and k-meshes, with no correction. The electrons' responses are plain r²SCAN's. The spectrum is of independent electrons on a finer mesh, with the empty bands raised by HSE06's shift. Tauc's line is fitted where α is 100,000 to 400,000 per cm. The index is at 1550 nm, from that spectrum alone. The index leaves out the defects' absorption, below the Tauc gap or under 0.25 eV in r²SCAN. A nearly gapless cell's index can be a fifth from the others'.", "check_against_measurements": {"summary": "Against measurements on chalcogenide films and glasses, this method's mean error, and its root-mean-square error in a change, were: density 3% low and 4% (32 cases, and 1 with no value); Young's modulus 14% low and 20% (32 cases); index 7% high and 11% (18 cases); dielectric constant κ 4% high and 24% (8 cases, and 2 with no value); Tauc gap 22% low and 29% (27 cases). Over amorphous materials of all sorts, they were 1% high and 2% for 50 bond lengths, and 1% high and 13% for 53 coordination numbers. Between like materials the Tauc gap did no better than predicting no change. There were too few cases to judge dielectric constant κ. No formation energy or thermal conductivity was compared.", "properties": {"density": {"bar": "met", "least_change_taken_as_resolved": "10%"}, "Young's modulus": {"bar": "missed, with an error in a change of 20%, against a bar of 13% and 44% for predicting no change", "least_change_taken_as_resolved": "22%"}, "refractive index": {"bar": "missed, with an error in a change of 11%, against a bar of 3.5% and 22% for predicting no change", "least_change_taken_as_resolved": "13%"}, "mean bond length": {"bar": "missed, with an error in a change of 2.7% among films, against a bar of 2% and 22% for predicting no change", "least_change_taken_as_resolved": "4%"}, "mean coordination number": {"bar": "missed, with an error in a change of 13% (15% among films), against a bar of 10% and 69% for predicting no change", "least_change_taken_as_resolved": "17%"}}, "failed": {"Tauc gap, between like materials": "an error in a change of 29%, against a bar of 9% and 24% for predicting no change"}}, "atoms_in_the_cell": {"As": 34, "Ge": 29, "Te": 37}, "density_g_per_cm3": 5.132, "youngs_modulus_gpa": 25.88, "mean_coordination": 2.94, "mean_bond_length_angstrom": 2.578, "formation_energy_ev_per_atom": 0.074, "bulk_modulus_gpa": 18.534, "shear_modulus_gpa": 10.211, "failures": [], "structure_from_the_learned_potential": {"cubic_cell_side_angstrom": 14.373, "positions_angstrom": {"As": [[10.22, 10.673, 11.73], [1.98, 2.537, 0.116], [9.847, 8.942, 4.513], [6.368, 13.122, 0.062], [12.676, 13.782, 2.006], [1.598, 0.152, 0.531], [0.839, 0.48, 5.771], [7.503, 8.315, 7.319], [5.293, 11.337, 8.955], [9.12, 6.468, 7.502], [0.896, 1.858, 9.132], [4.665, 12.074, 1.563], [8.547, 12.057, 3.939], [13.2, 0.973, 11.972], [8.848, 12.231, 6.402], [3.631, 14.337, 1.961], [7.335, 5.089, 6.469], [7.249, 5.85, 4.121], [10.21, 3.192, 4.349], [8.754, 11.6, 9.978], [8.999, 0.191, 1.361], [5.541, 9.582, 4.224], [9.086, 0.108, 3.834], [5.359, 12.537, 12.27], [1.181, 2.701, 6.837], [5.518, 1.006, 0.749], [10.778, 6.97, 5.671], [10.571, 12.742, 1.116], [4.247, 9.797, 7.287], [7.04, 9.817, 9.972], [3.677, 8.536, 9.398], [1.288, 3.89, 10.469], [10.9, 2.68, 12.825], [0.136, 13.38, 11.245]], "Ge": [[11.557, 14.133, 4.142], [3.14, 5.086, 3.663], [7.47, 13.43, 11.007], [6.078, 11.982, 3.69], [6.387, 10.25, 12.32], [2.248, 11.155, 6.487], [4.323, 7.792, 0.878], [9.32, 9.85, 6.737], [4.123, 2.072, 13.381], [1.323, 7.936, 9.642], [0.935, 6.306, 1.046], [13.039, 7.472, 1.319], [2.945, 5.375, 7.552], [2.104, 13.618, 12.665], [0.453, 2.782, 12.534], [13.025, 11.259, 7.888], [13.529, 5.073, 9.997], [7.5, 8.196, 4.872], [10.889, 12.688, 13.029], [6.621, 12.707, 7.385], [10.249, 2.209, 0.791], [12.868, 1.682, 9.615], [8.877, 4.085, 12.754], [0.485, 9.651, 12.845], [9.707, 5.594, 3.982], [8.12, 7.24, 14.047], [14.135, 10.753, 4.174], [12.747, 0.959, 5.97], [13.462, 6.32, 12.082]], "Te": [[14.088, 6.59, 8.023], [2.035, 8.743, 1.547], [4.937, 6.301, 9.133], [13.489, 12.148, 13.328], [12.446, 3.543, 5.708], [11.592, 14.355, 8.133], [5.295, 7.866, 12.787], [13.102, 4.407, 13.814], [6.373, 9.044, 1.821], [4.406, 5.223, 1.357], [3.747, 0.671, 11.22], [8.609, 10.012, 13.778], [2.91, 11.237, 13.168], [2.121, 11.855, 3.957], [0.574, 5.079, 3.397], [9.257, 6.444, 11.774], [10.608, 6.346, 1.583], [12.287, 8.33, 13.235], [11.359, 3.792, 9.548], [5.026, 4.278, 12.356], [4.167, 2.728, 4.226], [1.461, 13.298, 7.829], [11.937, 11.791, 5.251], [7.131, 2.965, 11.167], [12.998, 10.016, 1.967], [12.677, 2.029, 1.848], [9.779, 0.325, 11.695], [6.938, 0.46, 8.837], [3.859, 2.768, 6.955], [8.158, 3.869, 0.925], [8.432, 2.764, 6.202], [3.866, 6.777, 5.449], [0.296, 10.242, 10.142], [0.253, 9.365, 6.359], [4.969, 13.491, 5.524], [11.142, 9.389, 8.498], [1.643, 6.903, 12.098]]}}, "structure_relaxed_by_dft": {"cubic_cell_side_angstrom": 14.476, "positions_angstrom": {"As": [[10.289, 11.019, 11.789], [2.007, 2.477, 0.19], [9.887, 9.048, 4.564], [6.467, 13.237, 0.065], [12.775, 14.038, 2.032], [1.651, 0.077, 0.606], [0.857, 0.412, 5.918], [7.66, 8.35, 7.446], [5.299, 11.407, 8.969], [9.349, 6.579, 7.572], [0.889, 1.703, 9.322], [4.73, 12.137, 1.542], [8.594, 12.175, 3.947], [13.243, 0.778, 12.231], [8.79, 12.366, 6.41], [3.725, 14.41, 1.994], [7.52, 5.171, 6.624], [7.419, 5.847, 4.263], [10.37, 3.229, 4.477], [8.755, 11.996, 10.1], [9.084, 0.119, 1.34], [5.626, 9.638, 4.249], [9.13, 0.118, 3.814], [5.408, 12.666, 12.378], [1.133, 2.618, 7.036], [5.599, 1.008, 0.773], [10.941, 7.144, 5.691], [10.806, 12.967, 0.942], [4.296, 9.797, 7.33], [7.209, 10.086, 9.998], [3.622, 8.638, 9.455], [1.309, 3.766, 10.607], [10.817, 2.662, 12.831], [0.097, 13.284, 11.522]], "Ge": [[11.605, 14.214, 4.186], [3.098, 5.193, 3.707], [7.304, 13.773, 11.106], [6.132, 12.055, 3.678], [6.483, 10.406, 12.36], [2.297, 11.182, 6.532], [4.387, 7.938, 0.852], [9.387, 9.997, 6.797], [4.169, 2.07, 13.533], [1.274, 7.89, 9.651], [0.994, 6.307, 1.012], [13.146, 7.459, 1.254], [3.036, 5.455, 7.66], [2.107, 13.649, 12.826], [0.469, 2.649, 12.685], [13.165, 11.464, 7.88], [13.666, 4.995, 10.072], [7.58, 8.237, 4.989], [11.289, 13.137, 12.912], [6.541, 12.81, 7.358], [10.156, 2.248, 0.716], [12.965, 1.459, 9.822], [8.843, 4.168, 12.692], [0.606, 9.607, 12.958], [9.901, 5.657, 4.044], [8.088, 7.402, 14.014], [14.247, 10.755, 4.14], [12.839, 0.893, 6.055], [13.671, 6.277, 12.164]], "Te": [[14.11, 6.514, 8.052], [2.048, 8.817, 1.489], [4.998, 6.452, 9.255], [13.797, 11.943, 13.667], [12.636, 3.504, 5.801], [11.665, 14.304, 8.225], [5.439, 7.971, 12.831], [13.261, 4.36, 13.856], [6.469, 9.121, 1.858], [4.365, 5.342, 1.38], [3.683, 0.683, 11.392], [8.719, 10.221, 13.806], [3.001, 11.273, 13.192], [2.105, 11.948, 4.001], [0.544, 5.325, 3.477], [9.239, 6.562, 11.769], [10.738, 6.294, 1.573], [12.414, 8.275, 13.249], [11.522, 3.646, 9.654], [4.973, 4.302, 12.444], [3.958, 2.752, 4.271], [1.532, 13.311, 7.942], [12.067, 11.845, 5.247], [7.038, 3.208, 11.0], [12.85, 9.947, 2.105], [12.631, 2.161, 1.781], [9.577, 0.526, 11.786], [6.663, 0.479, 8.811], [3.841, 2.751, 7.006], [8.087, 3.974, 0.741], [8.596, 2.83, 6.377], [3.979, 6.784, 5.526], [0.143, 10.142, 10.243], [0.315, 9.392, 6.32], [4.927, 13.57, 5.454], [11.236, 9.705, 8.582], [1.78, 6.767, 12.034]]}}, "run_times": ["melt and quench on a learned NEP in LAMMPS, and an anneal on PET-MAD-S 1.6, 6 runs (100 atoms): 1,031 to 1,381 s each on 4 vCPUs (AMD EPYC).", "r²SCAN+rVV10 relaxation in VASP, 6 runs (100 atoms): 283 to 1,254 s each on 16 vCPUs (AMD EPYC, Intel Xeon).", "r²SCAN response to a field in VASP, with no result: 87 s on 16 vCPUs (AMD EPYC).", "r²SCAN+rVV10 elastic constants in VASP, 6 runs (100 atoms): 584 to 1,322 s each on 16 vCPUs (AMD EPYC, Intel Xeon).", "HSE06 levels in VASP, 4 runs (100 atoms): 204 to 287 s each on 16 vCPUs (AMD EPYC, Intel Xeon).", "r²SCAN optical spectrum in VASP, 4 runs (100 atoms): 515 to 742 s each on 16 vCPUs (AMD EPYC, Intel Xeon).", "r²SCAN response to a field in VASP, 3 runs (100 atoms): 2,438 to 4,072 s each on 16 vCPUs (AMD EPYC).", "r²SCAN+rVV10 force constants in VASP, 3 runs (100 atoms): 441 to 847 s each on 16 vCPUs (AMD EPYC, Intel Xeon)."]}